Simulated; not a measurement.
{"formula": "ScNbO4", "space_group": "P2/c", "property": "surface energy and band edges", "of": {"face": "(0 1 0)", "termination": "2 O, with Sc at 0.39 Å beneath it as cut"}, "method": {"name": "r²SCAN on a slab, with HSE06 for the band edges that are marked so", "program": "dft", "known_error": "In our tests on ten faces, ionisation energies were on average 0.4 eV off in HSE06 and 0.8 in r²SCAN, and up to 1.1 and 1.7 too low (MgO), and seven faces' affinities 0.3 and 0.4 eV off on average, and up to 0.9 and 1.2; the surface energy is untested."}, "notes": ["The cut breaks 16.3 Sc–O (2.20 Å) bonds per nm², for the two new faces together.", "The slab is bare and stoichiometric. A learned potential (PET-OMat) chose its cut and starting positions, from which r²SCAN relaxed it, with its middle held. A reconstruction may have been missed.", "The remaining notes are on the crystal's structure and ground state.", "In a wide-gap oxide of Ti, V, Nb, Ta, Mo or W, the gap in r²SCAN is typically 0 to 15% below the measured edge of absorption, by our tests."], "values": {"surface_energy_J_per_m2": 0.96, "ionisation_energy_eV": 7.31, "electron_affinity_eV": 3.31, "ionisation_energy_hse06_eV": 8.06, "electron_affinity_hse06_eV": 2.93, "gap_at_face_eV": 3.99, "tensile_surface_stress_averaged_over_directions_N_per_m": 1.3, "outer_atoms_move_out_from_slab_middle_A": {"O": 0.02}}, "structure": {"cell": {"a": 4.822, "b": 5.688, "c": 5.092, "beta": 91.07}, "sites": [["Sc", "2e", 0, 0.1824, 0.25], ["Nb", "2f", 0.5, 0.6839, 0.25], ["O", "4g", 0.2361, 0.1144, 0.5927], ["O", "4g", 0.2815, 0.3938, 0.0622]], "relaxed_in": "r²SCAN", "starting_structure": "a calculated one from the Materials Project", "slab": {"atoms": 36, "thickness_A": 17.1, "surface_cell": {"a": 4.82, "b": 5.09, "gamma": 91.1}}}, "ground_state": {"method": "r²SCAN", "program": "dft", "energy_above_hull_meV_per_atom": 0, "magnetic_order": "none"}, "run_times": {"this_property": ["The learned potential PET-OMat, first guess at the structure, which DFT may not use (12 atoms): 9 s on 4 vCPUs (AMD EPYC).", "The learned potential PET-OMat, screening and relaxations of candidate slabs, 3 runs (at most 128 atoms): from 54 s (1 face) to 7.0 min (14 faces) on 16 vCPUs, summing to 8.9 min.", "r²SCAN relaxation in a fixed cell, 6 runs (cell with vacuum): from 25 s (24 atoms, 16 k-points, 3 steps) to 2.7 min (48 atoms, 12 k-points, 6 steps) on 16 vCPUs, summing to 8.1 min.", "r²SCAN single point, 7 runs: from 4 s (12 atoms, 100 k-points) to 16 s (36 atoms, 6 k-points, cell with vacuum) on 4 vCPUs (AMD EPYC), summing to 69 s.", "r²SCAN single point, 5 runs (cell with vacuum): from 16 s (48 atoms, 20 k-points) to 26 s (36 atoms, 20 k-points) on 16 vCPUs (AMD EPYC), summing to 1.9 min.", "r²SCAN single point with band energies, 3 runs (cell with vacuum): from 18 s (36 atoms, 20 k-points, bands at 38 k-points) to 88 s (60 atoms, 15 k-points, bands at 29 k-points) on 16 vCPUs (AMD EPYC), summing to 2.4 min.", "r²SCAN single point with band energies, 2 runs (12 atoms, bands at 1 k-point): 3 s (40 k-points) and 4 s (54 k-points) on 4 vCPUs (AMD EPYC).", "HSE06 single point with band energies (12 atoms, 40 k-points, bands at 9 k-points): 44 s on 16 vCPUs (AMD EPYC).", "HSE06 single point, 3 runs (cell with vacuum): from 1.8 min (24 atoms, 9 k-points) to 3.5 min (36 atoms, 9 k-points) on 16 vCPUs, summing to 7.9 min.", "Together these used 8.1 vCPU-hours.", "These runs were for 3 cuts of its faces together."]}}